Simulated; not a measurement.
{"formula": "Cu2Al2TeSe3", "space_group": "C2", "property": "Seebeck coefficient against doping and temperature", "of": {"carriers": "electrons"}, "method": {"name": "Boltzmann equation at a constant relaxation time, on r²SCAN's bands with spin–orbit coupling", "program": "The DFT code and BoltzTraP2 26.3.1"}, "notes": ["BoltzTraP2 interpolated the bands from 295 k-points that symmetry leaves distinct, and misses further points near the edges by about 2 meV.", "Each mass is that of one parabolic band with as many electrons and the same conductivity or Seebeck coefficient.", "The values without an axis are for grains of all orientations side by side. In so low a symmetry the axes are the conductivity's principal ones, which are found anew at each doping and temperature.", "While one sign of carrier conducts, the coefficient depends on how the relaxation time changes with energy, and not on its length. The second set of values has scattering in proportion to the density of states, which in doped crystals missed measurements by more, nearly always falling short, and sometimes had the wrong sign.", "Doping only moves the Fermi level in the static crystal's bands, which is crude at 10²¹ per cm³. Phonon drag and polarons are left out, and whether the crystal can be so doped or so heated isn't calculated.", "The remaining notes are on the crystal's structure and ground state.", "r²SCAN puts Cu's and Ag's filled d levels too high, so such a compound's gap is typically 0.6 to 1.1 eV too narrow, and can close."], "caution": "Some of these results are doubtful; see the notes after them.", "values": {"net_doping_per_cm3": [1e+18, 1e+19, 1e+20, 1e+21], "seebeck_coefficient_microvolt_per_K": {"300 K": [-267, -103, -29, null], "600 K": [-359, -176, -60, null], "900 K": [-419, -230, -97, null]}, "seebeck_coefficient_with_scattering_by_density_of_states_microvolt_per_K": {"300 K": [-214, -64, -6, null], "600 K": [-300, -121, -13, null], "900 K": [-352, -164, -25, null]}, "seebeck_coefficient_by_axis_microvolt_per_K": {"best conducting": {"300 K": [-266, -102, -30, null], "600 K": [-357, -173, -62, null], "900 K": [-416, -232, -99, null]}, "second": {"300 K": [-267, -104, -30, null], "600 K": [-360, -177, -61, null], "900 K": [-421, -229, -99, null]}, "third": {"300 K": [-267, -104, -27, null], "600 K": [-360, -177, -56, null], "900 K": [-420, -230, -93, null]}}, "conductivity_over_relaxation_time_1e18_per_ohm_m_s": {"300 K": [0.16, 1.4, 10, null], "600 K": [0.14, 1.3, 9.8, null], "900 K": [0.13, 1.2, 9.3, null]}, "conductivity_over_relaxation_time_by_axis_1e18_per_ohm_m_s": {"best conducting": {"300 K": [0.16, 1.5, 10, null], "600 K": [0.14, 1.4, 10, null], "900 K": [0.13, 1.2, 9.6, null]}, "second": {"300 K": [0.15, 1.4, 10, null], "600 K": [0.14, 1.3, 9.9, null], "900 K": [0.13, 1.2, 9.5, null]}, "third": {"300 K": [0.15, 1.4, 9.6, null], "600 K": [0.14, 1.3, 9.3, null], "900 K": [0.13, 1.2, 8.9, null]}}, "undoped_seebeck_coefficient_microvolt_per_K": {"900 K": -556}, "undoped_seebeck_coefficient_with_scattering_by_density_of_states_microvolt_per_K": {"900 K": -741}, "undoped_seebeck_coefficient_by_axis_microvolt_per_K": {"best conducting": {"900 K": -518}, "second": {"900 K": -565}, "third": {"900 K": -587}}, "undoped_conductivity_over_relaxation_time_1e18_per_ohm_m_s": {"900 K": 0.0014}, "undoped_conductivity_over_relaxation_time_by_axis_1e18_per_ohm_m_s": {"best conducting": {"900 K": 0.0014}, "second": {"900 K": 0.0014}, "third": {"900 K": 0.0014}}, "undoped_carriers_of_each_sign_per_cm3": {"900 K": 9500000000000000.0}, "fermi_level_above_the_conduction_band_bottom_eV": {"300 K": [-0.01, 0.09, 0.36, null], "600 K": [-0.08, 0.06, 0.35, null], "900 K": [-0.18, 0.02, 0.32, null]}, "conductivity_mass_in_electron_masses": {"300 K": [0.18, 0.19, 0.28, null], "600 K": [0.2, 0.21, 0.29, null], "900 K": [0.22, 0.23, 0.3, null]}, "seebeck_mass_in_electron_masses": {"300 K": [0.17, 0.17, 0.21, null], "600 K": [0.18, 0.18, 0.22, null], "900 K": [0.19, 0.19, 0.25, null]}, "highest_power_factor_over_relaxation_time_1e10_W_per_m_K2_s": {"300 K": 1.6, "600 K": 4.5, "900 K": 14}, "doping_at_that_power_factor_per_cm3": {"300 K": 6e+18, "600 K": 2e+20, "900 K": 2e+20}, "seebeck_coefficient_at_that_power_factor_microvolt_per_K": {"300 K": -135, "600 K": -52, "900 K": -88}, "with_a_coefficient_of_at_least_100_microvolt_per_K": {"highest_power_factor_over_relaxation_time_1e10_W_per_m_K2_s": {"600 K": 4.3, "900 K": 8.6}, "doping_at_that_power_factor_per_cm3": {"600 K": 2e+19, "900 K": 9e+19}, "seebeck_coefficient_at_that_power_factor_microvolt_per_K": {"600 K": -135, "900 K": -100}}, "gap_of_these_bands_eV": 1.34}, "structure": {"cell": {"a": 12.59, "b": 5.707, "c": 5.71, "beta": 116.33}, "sites": [["Cu", "4c", 0.1308, 0, 0.8678], ["Al", "4c", 0.1294, 0.5241, 0.3908], ["Te", "2a", 0, 0.2559, 0], ["Se", "2b", 0, 0.7636, 0.5], ["Se", "4c", 0.25, 0.2647, 0.746]], "relaxed_in": "r²SCAN", "starting_structure": "a calculated one from the Open Quantum Materials Database"}, "ground_state": {"method": "r²SCAN", "program": "dft", "energy_above_hull_meV_per_atom": 16, "magnetic_order": "none"}, "notes_on_the_results": {"notes": ["The bands have a gap of 1.34 eV, against a gap of 1.38 eV without spin–orbit coupling.", "Within 0.3 eV of their bottom, the conduction bands have minima at Γ (one valley).", "The undoped values hang on the gap, and the coefficient above all on the assumption that electrons and holes have the same relaxation time. At 900 K they hold only for a perfect crystal, since a real one's defects can outnumber so few carriers. At 300 and 600 K the gap is too wide for the sums to give them.", "A null Seebeck coefficient at one doping is where the Fermi level would lie over 0.5 eV beyond the gap, which wasn't calculated.", "The highest power factor is sought among the dopings of 10¹⁷ to 10²¹ per cm³ that give the coefficient the carriers' own sign, and leave the Fermi level within 0.5 eV of the gap. At 600 and 900 K it is still rising at one of those limits. At 600 and 900 K its coefficient is under 100 μV/K in size, so the carriers' own conduction of heat would leave a poor thermoelectric."], "on_the_method": {"known_error": "In our only tests with gaps over 1 eV in r²SCAN, on three oxides and TiCoSb, whose gaps reach 2.2 eV, it fell short of all 14 measured coefficients, typically by a third."}}, "run_times": {"this_property": ["r²SCAN+SOC single point with band energies, 3 runs (8 atoms, 48 k-points): from 24 s (bands at 58 k-points) to 52 s (bands at 151 k-points) on 16 vCPUs (AMD EPYC), summing to 1.9 min.", "r²SCAN+SOC single point with band energies (8 atoms, 48 k-points, bands at 5 k-points): 36 s on 4 vCPUs (AMD EPYC).", "BoltzTraP2, band interpolation and Boltzmann transport (8 atoms, 16 bands, 295 irreducible k-points): 22 s on 4 vCPUs (Intel Xeon).", "BoltzTraP2, band interpolation and search for valleys (8 atoms, 16 bands, 295 irreducible k-points): 17 s on 4 vCPUs (Intel Xeon).", "Together these used 35 vCPU-minutes."]}}